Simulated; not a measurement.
{"formula": "Sr3NiIr2O9", "space_group": "P-3m1", "property": "magnetic ground state among collinear orders", "method": {"name": "r²SCAN+U (U = 2.4 eV on Ni)", "program": "dft", "known_error": "On oxides and halides with a U in our tests, it told rightly whether a magnet has a net moment or is an antiferromagnet in 158 of 184, missed measured ordered moments by 0.3 μB on average, and gave an order to 10 of 11 that really have none. Its competing phases and elements may have used one too. Put on one zero, their energies agreed within 0.13 meV per atom in nine of ten, but about one magnetic run in fifty ended in another state."}, "notes": ["The moments are spins alone, and a site's is that within a sphere whose radius is about 0.4 of its atom's shortest bond. That holds only a third to three quarters of a 4d or 5d ion's spin.", "A label such as O1 counts that element's sites, in the structure's order.", "The values with spin–orbit coupling rest on a further run, with no atom moved and the spins started along c. All the others leave it out.", "The magnetic orders were compared without spin–orbit coupling, which is strong on Ir, and can change which is lowest."], "caution": "Some of these results are doubtful; see the notes after them.", "values": {"magnetic_order": "ferromagnetic", "kind_of_order_is_decided_in_this_method": true, "net_moment_μB_per_formula_unit": 6.0, "magnetisation_T": 0.38, "site_moments_μB": {"Ni": 1.71, "Ir": 0.86, "O1": 0.22, "O2": 0.16}, "spin_polarisation_at_fermi_level_percent": -100, "whole_band_gap_of_the_insulating_spin_eV": 1.6, "with_spin_orbit": {"sizes_of_spin_moments_μB": {"Ni": 1.71, "Ir": 0.78, "O": 0.16}, "net_spin_moment_μB_per_formula_unit": 5.61}, "without_it_on_the_same_k_points": {"sizes_of_spin_moments_μB": {"Ni": 1.71, "Ir": 0.87, "O": 0.18}, "net_spin_moment_μB_per_formula_unit": 6.0}, "list_of_orders": [{"order": "parallel spins", "energy_meV_per_magnetic_atom": 0}, {"order": "spins opposed in 1/6 of the Ir–Ni pairs at 3.94 Å and 1/6 of the Ir–Ir pairs at 3.95 Å", "energy_meV_per_magnetic_atom": 22}, {"order": "Ir opposed to Ni (spins opposed in all of the Ir–Ni pairs at 3.94 Å and none of the Ir–Ir pairs at 3.95 Å)", "energy_meV_per_magnetic_atom": 42}, {"order": "spins opposed in all of the Ir–Ni pairs at 3.94 Å and all of the Ir–Ir pairs at 3.95 Å (0.5 μB on Ir)", "energy_meV_per_magnetic_atom": 140}]}, "structure": {"cell": {"a": 5.575, "c": 6.844}, "sites": [["Sr", "1a", 0, 0, 0], ["Sr", "2d", "1/3", "2/3", 0.347], ["Ni", "1b", 0, 0, 0.5], ["Ir", "2d", "1/3", "2/3", 0.833], ["O", "3e", 0.5, 0, 0], ["O", "6i", 0.1704, 0.8296, 0.6721]], "relaxed_in": "r²SCAN+U (U = 2.4 eV on Ni)", "starting_structure": "a calculated one from the Alexandria database"}, "ground_state": {"method": "r²SCAN+U", "program": "dft", "energy_above_hull_meV_per_atom": 25}, "notes_on_the_results": {"notes": ["By their coarse meshes of k-points, the list's energies can be several meV off.", "The polarisation is averaged over about 0.1 eV, and is negative since it favours the minority spin.", "The pairs that O bridges at over 140° are Ir–O–Ni at 3.94 Å (179°); and Ir–O–Ir at 3.95 Å (180°).", "This is the lowest state found from ten collinear starts. The list's distances and energies, per Ni or Ir atom, are from rougher runs with fewer k-points, on the structure relaxed from parallel spins. With the two compared states relaxed and with the full k-points, the best other state of short period lies 41 meV per Ni or Ir atom higher. An order that turns over less often, as with two layers up and two down, lies closer to parallel spins, at +21 meV per Ni or Ir atom with the full k-points, but isn't counted as the best other state. The list leaves out further states, from +54 up.", "The Ir ions lie on a symmetry axis and, by a rough count from the net moment, may have their d level partly filled, and no run started from a Jahn–Teller distortion that alternates from ion to ion. So r²SCAN+U could have missed a gap that needs such a distortion, or an order of the orbitals or charges.", "The electrons with a U may settle in several states, and this is the lowest that a search found in this cell.", "It is a half-metal, with its gap in the majority spin.", "The crystal comes out as a metal with its U, which suits insulators: a U favours moments, and an order of charges or orbitals that would open a gap can be missed."]}}